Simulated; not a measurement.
{"formula": "Rb3Ti2Br9", "space_group": "Cmc2_1", "property": "Bader charges", "method": {"name": "r²SCAN+U+rVV10 (U = 1.4 eV on Ti), with Bader's analysis of the density", "program": "our DFT code", "known_error": "In our tests on over 100 crystals, our DFT code's and VASP's mean charges of an element differed by 0.01 e in the median, and by about 0.3 e at most, in perchlorates, where our DFT code's match a calculation with all the electrons."}, "notes": ["Sites are numbered by element in the order of the structure's list, and are given only where an element's atoms differ by 0.05 e or more.", "A Bader charge is not an oxidation state: in a salt it's usually smaller, and in an alloy it also counts how the atoms share the space.", "Our own script averages the atoms' charges, and gives any maximum of the density on a bond between two like atoms of a non-metal or metalloid to those atoms.", "The remaining notes are on the crystal's structure and ground state.", "In our tests on five chlorides and bromides, the gap in r²SCAN with a U was up to 1.5 eV too narrow.", "r²SCAN+U+rVV10 can choose the wrong magnetic order, or give one to a crystal that really has none.", "A U can give moments to a compound with one d electron that really has none, as it does the metal SrVO₃, and VO₂, whose ions really pair.", "With a U, an order of the d orbitals can distort a crystal far more than it really does."], "caution": "The crystal's structure or ground state is in some doubt; see the notes after the results.", "values": {"mean_charges_e": {"Rb": 0.87, "Ti": 1.78, "Br": -0.69}, "charges_of_unlike_sites_e": {"Br1": -0.69, "Br2": -0.69, "Br3": -0.71, "Br4": -0.71, "Br5": -0.66, "Br6": -0.67}, "mean_basin_volumes_Å3": {"Rb": 29.2, "Ti": 10.3, "Br": 37.1}}, "structure": {"cell": {"a": 7.363, "b": 12.902, "c": 18.626}, "sites": [["Rb", "4a", 0, 0.0068, 0], ["Rb", "4a", 0, 0.3241, 0.3219], ["Rb", "4a", 0, 0.338, 0.6792], ["Ti", "4a", 0, 0.3366, 0.094], ["Ti", "4a", 0, 0.3431, 0.9086], ["Br", "4a", 0, 0.1679, 0.1633], ["Br", "4a", 0, 0.1779, 0.836], ["Br", "4a", 0, 0.4992, 0.5047], ["Br", "8b", 0.2412, 0.2579, 0.9995], ["Br", "8b", 0.2465, 0.0869, 0.6641], ["Br", "8b", 0.2477, 0.4268, 0.8377]], "relaxed_in": "r²SCAN+U+rVV10 (U = 1.4 eV on Ti)", "starting_structure": "a calculated one from the Materials Cloud three-dimensional crystals database, as copied in the data set Massive Atomic Diversity"}, "ground_state": {"method": "r²SCAN+U+rVV10", "program": "our DFT code", "energy_above_hull_meV_per_atom": 0, "magnetic_order": "ferromagnetic", "kind_of_order_is_decided_in_this_method": false}, "notes_on_the_results": {"notes": ["The remaining notes are on the crystal's structure and ground state.", "The crystal's relaxation began in space group P6_3/mmc with 28 atoms in the primitive cell, and didn't keep that symmetry.", "The magnetic order is undecided, since the lowest states are too close to rank with confidence.", "The gap depends on the order: in r²SCAN+U+rVV10 and on the same k-points, another state, with opposed spins and no net moment, has a gap that is 0.07 eV wider."]}, "run_times": {"this_property": ["Our DFT code, r²SCAN+U+rVV10 single point with Bader charges (28 atoms, 50 k-points, spin-polarised): 95 s on 16 vCPUs (AMD EPYC)."]}}